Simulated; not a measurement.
{"material": "amorphous SiO₂/largely crystalline HfO₂ with an oxide layer of Lu, at 3.6×10¹⁴ cations/cm²", "family": "thinner and thicker dipole layers between amorphous silica and largely crystalline hafnia", "design": {"dopant": "Lu", "codopant": null, "share": 50, "cations": 4}, "added_cations_1e14_per_cm2": {"Lu": 3.63}, "method": "Learned potentials made this structure. NEP89 quenched the two films, and PET-MAD relaxed them, and then, with every mass set to 25 u, melted the middle of the stack at 5000 K, held it at 3200 K for 4.5 ps, cooled it to 1400 K in 9 ps and then to 100 K, and relaxed it. r²SCAN at 500 eV (PAW, Γ point, dipole correction) then relaxed it for up to 12 steps, towards 0.12 eV/Å. Atoms tagged 0 stayed where the potentials put them, and those tagged 2 moved as one body. The undoped stacks' and crystalline oxides' values were calculated beforehand in the DFT code, with the same PAW files. A threshold shift is the vacuum step of a blank, which is the same stack with a layer of HfO₂, less this stack's. The blank's layer has as many cations as this one. What HSE06 adds to the blank is taken from a blank with eight. No cell was tested for whether bonds still join the silica to the hafnia.", "check_against_measurements": "At this dose the method failed its check. With La, Al and Y, mean shifts from the blank were 0.165 V off, where predicting no shift gives 0.166, though the three came out in the measured order. From the stack with no layer, which wasn't the check's zero, they were 0.05 V off. The measured values were interpolated or scaled from other doses, and the other elements and quantities are unchecked at this one. No measured shift was compared for Lu.", "limits": "There is no silicon channel, gate metal or fixed charge, and the layer was put at the interface by hand. The potentials have no explicit long-range electrostatics. PET-MAD's energies favour large dipoles more than r²SCAN's do, so it probably exaggerates differences between layers. The slab's free faces can set its gap. The melt's height is fixed by an assumed volume for each oxide, which the added thickness mostly repeats.", "note": "This is one small glass. Its step scatters from glass to glass by 0.6 to 1.2 V, depending on the layer, so only the mean of many is a prediction. A state's shares are as the DFT code divides it among the atoms, and another division would give other shares.", "zero_of_the_shifts": "The blank only adds HfO₂ to HfO₂, which should shift nothing, yet its vacuum step lies 0.21 ± 0.05 V from that of the stack with no layer, for an unknown cause. So the zero of these shifts is unsure by about that much, and those from the blank were mostly more negative than the measured ones. This layer's mean shift is negative from the blank and positive from the stack with no layer, so the calculation doesn't show which way it moves a threshold.", "threshold_shift_of_all_cells_V": {"mean": -0.047, "standard_error": 0.087, "cells": 128, "mean_from_the_stack_with_no_layer": 0.166}, "r2SCAN": {"vacuum_step_hafnia_less_silica_eV": -2.494, "slab_gap_eV": 3.416, "highest_filled_state_shares": {"O": 0.95, "Si": 0.04, "Hf": 0.0, "Lu": 0.0}, "lowest_empty_state_shares": {"O": 0.39, "Si": 0.0, "Hf": 0.6, "Lu": 0.0}, "threshold_shift_V": 1.412, "largest_force_left_eV_per_angstrom": 0.042, "dopants": {"Lu": {"effective_coordination_number": 4.86, "oxygen_bond_angstrom": 2.18, "share_of_its_oxygens_on_Si": 0.41, "share_of_its_oxygens_on_Hf": 0.76}}, "Si_O_Si_bridges": 42, "oxygens_on_one_Si": 12, "O_O_bonds": 0}, "structure_from_the_learned_potentials": {"cell_angstrom": [10.5, 10.5, 28.0], "elements": "O O Si Si Si Si O Si O O O Si O O O O O O O O Si Si Si Si O O O O O O O Si O O O O O O Si O Si O O O Si Si Si Si O O Si Si Si O O O Si O O O O O O Si Si Si O O O O O O Hf O O O Hf O Hf O O Hf Hf O Hf O O O O Hf O Hf Hf O O O O O O O O O O O O O O O O Hf O O Hf Hf O Hf O O O O Hf Hf Hf O Hf Hf Hf Hf O O O O O O Hf O O O O Hf Hf O O Hf O O O O Lu O Lu Lu Lu O", "tags": "0100001111100111010100100100001000100110110110111110111110110001001100001121112222212221222111221122212121111112122221121212122112112221121121211111111111", "positions_angstrom": [[1.488, 1.186, 6.993], [3.987, 1.246, 10.347], [5.208, 3.607, 6.337], [2.001, 6.512, 8.558], [0.108, 1.765, 7.688], [2.524, 10.424, 6.767], [0.637, 3.496, 10.964], [7.527, 10.271, 12.297], [3.188, 2.465, 12.854], [3.618, 10.463, 12.777], [8.061, 9.81, 13.728], [10.142, 4.735, 7.988], [2.964, 9.984, 8.286], [9.867, 8.151, 9.969], [4.734, 9.257, 9.891], [8.417, 10.047, 10.966], [0.076, 7.246, 5.194], [6.241, 7.14, 15.122], [6.92, 10.474, 6.206], [6.11, 9.519, 12.048], [5.449, 0.636, 6.54], [6.545, 5.991, 6.479], [5.143, 5.486, 11.174], [3.738, 6.014, 6.202], [5.057, 3.62, 7.954], [6.469, 4.705, 10.455], [7.717, 6.801, 5.723], [5.443, 2.107, 5.86], [2.614, 6.814, 5.37], [1.752, 9.341, 5.835], [1.873, 7.151, 10.034], [5.653, 4.68, 9.017], [9.348, 0.839, 7.178], [1.266, 7.563, 7.562], [7.143, 7.923, 10.227], [9.539, 5.99, 7.167], [3.376, 6.123, 7.787], [6.515, 4.571, 14.725], [9.831, 4.494, 10.892], [9.103, 8.836, 6.308], [5.742, 8.461, 10.869], [0.127, 1.576, 9.281], [10.342, 3.314, 7.207], [9.822, 1.5, 11.9], [8.685, 2.376, 12.622], [9.23, 7.217, 6.123], [3.19, 1.187, 11.805], [4.631, 7.13, 15.419], [4.289, 5.205, 9.811], [9.258, 4.446, 9.348], [0.464, 1.886, 10.833], [4.172, 0.146, 9.165], [7.313, 5.903, 15.246], [8.747, 3.855, 11.966], [10.27, 5.976, 11.309], [0.984, 8.136, 12.254], [0.496, 7.396, 10.931], [7.96, 9.428, 8.403], [1.688, 0.966, 11.258], [7.332, 1.438, 12.498], [6.523, 4.466, 5.911], [3.907, 4.44, 5.774], [3.986, 0.092, 6.02], [8.413, 8.866, 9.859], [1.427, 7.761, 5.945], [8.323, 10.082, 6.976], [4.628, 4.701, 12.424], [5.654, 1.638, 15.084], [5.176, 6.732, 6.012], [1.083, 5.178, 8.598], [6.45, 5.825, 8.13], [5.37, 0.556, 8.159], [7.402, 1.765, 18.488], [3.717, 6.563, 14.194], [7.509, 4.256, 20.984], [2.625, 8.057, 18.346], [7.389, 9.319, 18.64], [9.277, 5.286, 19.204], [7.51, 8.037, 22.363], [0.514, 6.79, 20.782], [4.009, 4.262, 20.994], [5.76, 5.373, 21.267], [4.007, 8.04, 22.369], [8.785, 6.166, 14.726], [5.76, 0.129, 21.276], [0.509, 4.261, 20.993], [9.259, 1.491, 22.756], [7.655, 2.606, 16.602], [2.258, 1.496, 22.763], [4.009, 2.792, 22.387], [5.759, 1.493, 22.753], [0.563, 4.519, 18.409], [7.503, 6.249, 18.639], [1.388, 5.01, 13.858], [2.259, 9.188, 22.8], [2.259, 3.941, 22.806], [0.571, 9.558, 17.77], [2.05, 10.33, 14.84], [9.256, 3.936, 22.805], [0.512, 9.515, 20.983], [4.002, 1.543, 20.8], [6.106, 7.852, 18.409], [2.258, 6.746, 22.747], [7.532, 0.109, 17.142], [7.508, 1.538, 20.798], [5.498, 2.652, 18.073], [2.256, 0.364, 19.24], [3.433, 0.736, 16.928], [5.715, 5.438, 19.198], [3.223, 4.516, 13.77], [0.189, 1.277, 16.499], [3.997, 6.791, 20.783], [0.516, 7.858, 18.78], [0.511, 8.038, 22.368], [5.761, 9.184, 22.795], [2.259, 0.134, 21.281], [7.509, 9.511, 20.977], [2.353, 5.414, 19.135], [4.106, 8.646, 15.69], [4.007, 9.515, 20.984], [2.32, 9.358, 16.541], [0.509, 2.791, 22.388], [3.585, 1.764, 18.578], [9.26, 6.741, 22.735], [0.411, 1.064, 18.489], [9.259, 5.372, 21.267], [2.259, 5.378, 21.272], [4.004, 6.61, 18.611], [6.031, 0.29, 19.2], [5.762, 3.938, 22.806], [9.579, 2.77, 18.323], [3.766, 3.451, 15.414], [5.757, 6.744, 22.734], [0.511, 1.543, 20.801], [7.509, 2.789, 22.384], [4.366, 6.144, 16.721], [9.046, 0.302, 19.192], [9.258, 9.182, 22.793], [7.443, 5.499, 16.856], [9.646, 2.817, 16.119], [9.261, 0.128, 21.276], [1.849, 2.785, 18.446], [7.507, 6.785, 20.78], [5.701, 3.369, 16.047], [8.936, 2.352, 14.254], [8.873, 7.944, 18.67], [1.478, 7.931, 15.392], [0.38, 4.282, 16.416], [0.321, 6.184, 15.198], [0.461, 6.426, 17.53], [2.513, 8.636, 13.558], [7.517, 0.731, 15.082], [3.563, 1.264, 14.684], [5.115, 7.094, 11.484]]}, "structure_after_r2SCAN": {"cell_angstrom": [10.5, 10.5, 28.0], "elements": "O O Si Si Si Si O Si O O O Si O O O O O O O O Si Si Si Si O O O O O O O Si O O O O O O Si O Si O O O Si Si Si Si O O Si Si Si O O O Si O O O O O O Si Si Si O O O O O O Hf O O O Hf O Hf O O Hf Hf O Hf O O O O Hf O Hf Hf O O O O O O O O O O O O O O O O Hf O O Hf Hf O Hf O O O O Hf Hf Hf O Hf Hf Hf Hf O O O O O O Hf O O O O Hf Hf O O Hf O O O O Lu O Lu Lu Lu O", "tags": "0100001111100111010100100100001000100110110110111110111110110001001100001121112222212221222111221122212121111112122221121212122112112221121121211111111111", "positions_angstrom": [[1.488, 1.186, 6.993], [3.97, 1.25, 10.342], [5.208, 3.607, 6.337], [2.001, 6.512, 8.558], [0.108, 1.765, 7.688], [2.524, 10.424, 6.767], [0.605, 3.512, 10.962], [7.524, 10.286, 12.268], [3.122, 2.473, 12.818], [3.556, 10.471, 12.764], [8.085, 9.859, 13.704], [10.142, 4.735, 7.988], [2.964, 9.984, 8.286], [9.858, 8.146, 9.929], [4.728, 9.262, 9.902], [8.423, 10.05, 10.948], [0.076, 7.246, 5.194], [6.112, 7.142, 15.124], [6.92, 10.474, 6.206], [6.117, 9.515, 12.048], [5.449, 0.636, 6.54], [6.545, 5.991, 6.479], [5.122, 5.485, 11.167], [3.738, 6.014, 6.202], [5.057, 3.62, 7.954], [6.444, 4.687, 10.469], [7.717, 6.801, 5.723], [5.443, 2.107, 5.86], [2.614, 6.814, 5.37], [1.752, 9.341, 5.835], [1.858, 7.144, 10.041], [5.653, 4.68, 9.017], [9.348, 0.839, 7.178], [1.266, 7.563, 7.562], [7.142, 7.924, 10.226], [9.539, 5.99, 7.167], [3.376, 6.123, 7.787], [6.377, 4.564, 14.712], [9.799, 4.507, 10.872], [9.103, 8.836, 6.308], [5.742, 8.459, 10.866], [0.093, 1.59, 9.284], [10.342, 3.314, 7.207], [9.8, 1.533, 11.927], [8.623, 2.403, 12.593], [9.23, 7.217, 6.123], [3.146, 1.19, 11.774], [4.496, 7.138, 15.41], [4.279, 5.217, 9.8], [9.237, 4.455, 9.333], [0.424, 1.903, 10.829], [4.172, 0.146, 9.165], [7.164, 5.89, 15.248], [8.698, 3.876, 11.932], [10.234, 5.987, 11.292], [0.908, 8.147, 12.234], [0.465, 7.396, 10.899], [7.96, 9.428, 8.403], [1.646, 0.971, 11.238], [7.29, 1.449, 12.429], [6.523, 4.466, 5.911], [3.907, 4.44, 5.774], [3.986, 0.092, 6.02], [8.408, 8.863, 9.846], [1.427, 7.761, 5.945], [8.323, 10.082, 6.976], [4.555, 4.727, 12.415], [5.568, 1.614, 15.074], [5.176, 6.732, 6.012], [1.083, 5.178, 8.598], [6.45, 5.825, 8.13], [5.37, 0.556, 8.159], [7.237, 1.811, 18.469], [3.6, 6.573, 14.178], [7.336, 4.335, 20.973], [2.458, 8.099, 18.338], [7.211, 9.372, 18.641], [9.111, 5.362, 19.196], [7.336, 8.116, 22.352], [0.341, 6.869, 20.77], [3.836, 4.341, 20.982], [5.587, 5.452, 21.256], [3.834, 8.119, 22.358], [8.652, 6.118, 14.756], [5.586, 0.208, 21.265], [0.336, 4.34, 20.982], [9.086, 1.57, 22.745], [7.51, 2.644, 16.604], [2.085, 1.575, 22.752], [3.836, 2.871, 22.376], [5.586, 1.572, 22.742], [0.403, 4.573, 18.399], [7.341, 6.307, 18.622], [1.286, 5.003, 13.84], [2.086, 9.267, 22.789], [2.086, 4.02, 22.795], [0.418, 9.609, 17.743], [1.931, 10.346, 14.818], [9.082, 4.015, 22.794], [0.339, 9.594, 20.972], [3.828, 1.622, 20.789], [5.936, 7.904, 18.399], [2.085, 6.825, 22.736], [7.35, 0.15, 17.144], [7.335, 1.617, 20.787], [5.334, 2.687, 18.048], [2.086, 0.417, 19.227], [3.278, 0.764, 16.912], [5.555, 5.505, 19.198], [3.12, 4.502, 13.717], [-0.065, 1.322, 16.465], [3.824, 6.87, 20.772], [0.343, 7.915, 18.761], [0.338, 8.117, 22.357], [5.588, 9.263, 22.784], [2.086, 0.213, 21.27], [7.336, 9.59, 20.966], [2.185, 5.476, 19.129], [3.981, 8.655, 15.696], [3.834, 9.594, 20.972], [2.18, 9.378, 16.518], [0.336, 2.87, 22.377], [3.416, 1.798, 18.547], [9.087, 6.82, 22.724], [0.239, 1.116, 18.446], [9.086, 5.451, 21.256], [2.086, 5.457, 21.261], [3.845, 6.668, 18.591], [5.857, 0.349, 19.199], [5.589, 4.017, 22.795], [9.437, 2.85, 18.31], [3.65, 3.446, 15.37], [5.584, 6.823, 22.723], [0.338, 1.622, 20.79], [7.336, 2.868, 22.373], [4.216, 6.168, 16.72], [8.877, 0.375, 19.179], [9.085, 9.26, 22.782], [7.26, 5.504, 16.864], [9.479, 2.916, 16.096], [9.088, 0.207, 21.265], [1.682, 2.823, 18.415], [7.334, 6.864, 20.768], [5.563, 3.354, 16.021], [8.804, 2.418, 14.236], [8.697, 8.007, 18.666], [1.373, 7.942, 15.371], [0.272, 4.321, 16.413], [0.214, 6.199, 15.173], [0.282, 6.489, 17.513], [2.42, 8.642, 13.535], [7.461, 0.734, 15.074], [3.482, 1.251, 14.646], [5.12, 7.092, 11.483]]}, "run_times": ["melt and quench of 2 cells with the learned potential PET-MAD, 64 runs (154 atoms): 1,735 to 4,875 s each on 4 vCPUs (AMD EPYC, Intel Xeon).", "r²SCAN relaxation, 128 runs (154 atoms): 93 to 988 s each on 16 vCPUs (AMD EPYC, Intel Xeon).", "HSE06 single point, 4 runs (154 atoms): 385 to 633 s each on 16 vCPUs (AMD EPYC, Intel Xeon)."]}